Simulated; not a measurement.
{"formula": "Ta2Rh3Pd3", "space_group": "Pmmm", "property": "electric field gradients and quadrupole couplings", "method": {"name": "r²SCAN", "program": "our DFT code", "known_error": "In our tests on 74 crystals, 83 quadrupole couplings of various elements lay typically 10% from the measured ones, and within 25% four times in five, though small ones can be far off."}, "notes": ["The gradients are for atoms at rest. Vzz is the tensor's principal value of largest size. A coupling is the size of eQVzz/h, for the isotope's tabulated quadrupole moment Q (Stone, IAEA, INDC(NDS)-0833, 2021). A site's number counts its element's sites in the structure's order.", "Spin–orbit coupling is left out, which can move the gradients at and beside Ta. In our tests it moved some heavy elements' by next to nothing, and Bi's in Bi₂Se₃ by over half."], "caution": "Some of these results are doubtful; see the notes after them.", "structure": {"cell": {"a": 3.907, "b": 3.968, "c": 7.635}, "sites": [["Ta", "2q", 0, 0, 0.2442], ["Rh", "1b", 0.5, 0, 0], ["Rh", "1d", 0.5, 0, 0.5], ["Rh", "1e", 0, 0.5, 0], ["Pd", "1g", 0, 0.5, 0.5], ["Pd", "2t", 0.5, 0.5, 0.249]], "relaxed_in": "r²SCAN", "starting_structure": "a calculated one from the Alexandria database"}, "values": {"sites": {"Ta": {"Vzz_1e21_V_per_m2": 1.34, "asymmetry": 0.69, "isotope": "181Ta", "quadrupole_coupling_size_MHz": 103, "highest_NQR_line_MHz": 20.9}, "Rh1": {"Vzz_1e21_V_per_m2": -5.19, "asymmetry": 0.09}, "Rh2": {"Vzz_1e21_V_per_m2": -6.41, "asymmetry": 0.15}, "Rh3": {"Vzz_1e21_V_per_m2": -5.2, "asymmetry": 0.01}, "Pd1": {"Vzz_1e21_V_per_m2": -6.75, "asymmetry": 0.16, "Vzz_axis": "along a", "isotope": "105Pd", "quadrupole_coupling_size_MHz": 108, "highest_NQR_line_MHz": 32.1}, "Pd2": {"Vzz_1e21_V_per_m2": -5.55, "asymmetry": 0.05, "Vzz_axis": "along c", "isotope": "105Pd", "quadrupole_coupling_size_MHz": 88.6, "highest_NQR_line_MHz": 26.6}}}, "ground_state": {"method": "r²SCAN", "program": "our DFT code", "energy_above_hull_meV_per_atom": 23, "magnetic_order": "none"}, "notes_on_the_results": {"notes": ["By Löwdin's projections, Pd1's d orbitals hold 9.21 electrons, and dxy + dx²−y² − (dxz + dyz)/2 − dz² is −0.06, with z along the axis of Vzz; Pd2's d orbitals hold 9.19 electrons, and dxy + dx²−y² − (dxz + dyz)/2 − dz² is −0.06, with z along the axis of Vzz. These counts move charge from anions to cations, so they compare only between sites with like neighbours, and to about 0.03 electron. A positive imbalance makes Vzz more positive, but uneven p orbitals, which aren't counted, often outweigh it.", "The gradient at Pd1 and Pd2 is what is left of large parts that cancel. In our repeats of gradients over 0.3 × 10²¹ V/m² that passed our other checks, our DFT code's and VASP's sizes differed by over a quarter at 3 of 36 sites of Pd and 12 of 55 of Pt.", "At Ta, Rh1, Rh2 and Rh3, a coarser mesh of k-points may change the gradient by up to a quarter, or by 0.04 × 10²¹ V/m² where it is small."]}, "run_times": {"this_property": ["Our DFT code, r²SCAN single point with electric field gradients, 2 runs (8 atoms): 15 s (1,568 k-points) and 28 s (3,360 k-points) on 16 vCPUs (AMD EPYC).", "Our DFT code, r²SCAN single point (8 atoms, 800 k-points): 39 s on 4 vCPUs (AMD EPYC).", "Together these used 14 vCPU-minutes."]}}